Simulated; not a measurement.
{"formula": "WRhPt6", "space_group": "I4/mmm", "property": "optical response and colour of a metal", "method": {"name": "r²SCAN", "program": "dft", "known_error": "In our tests on 21 metals, its reflectance near 633 nm missed the measured one by 4 percentage points in the median, but by 19 to 28 in copper, TiN and AuAl₂, and in an earlier test by 38 in VN."}, "notes": ["The spectrum is that of independent particles, without local fields or spin–orbit coupling. The free electrons' damping isn't calculated, but taken as 0.1 eV. The transitions between bands are smeared by 0.1 eV, and their lifetimes, which would smooth peaks and dips, are left out.", "A reflectance is a flat surface's at normal incidence, and the colour is that of its mirror reflection in daylight. They and ε are means over polarisations. The film is free-standing and has that mean ε, and the sunlight is AM1.5G. The sphere is far smaller than the wavelength, and a value for a range is a mean over photon energy.", "The lowest plasmon is taken as the first energy at which ε₁ rises through zero with an ε₂ under 2, or under 5 if that zero is sharp."], "structure": {"cell": {"a": 3.933, "c": 15.628}, "sites": [["W", "2a", 0, 0, 0], ["Rh", "2b", 0, 0, 0.5], ["Pt", "4e", 0, 0, 0.2535], ["Pt", "8g", 0, 0.5, 0.1183]], "relaxed_in": "r²SCAN", "starting_structure": "a calculated one from the Alexandria database"}, "values": {"unscreened_plasma_energy_of_free_electrons_eV": 4.27, "least_unscreened_plasma_energy_over_polarisations_eV": 3.62, "polarisation_of_plasmon_and_onset": "across c", "lowest_plasmon_eV": null, "interband_onset_eV": null, "reflectance_percent": {"450 nm": 66, "550 nm": 70, "633 nm": 71, "650 nm": 71}, "permittivity_at_633_nm": {"ε1": -16, "ε2": 34}, "interband_ε2": {"0.5 eV": 142, "0.75 eV": 105, "1 eV": 79, "1.25 eV": 60, "1.5 eV": 54, "2 eV": 33, "3 eV": 19, "5 eV": 6.2}, "plasmonic_quality_−ε1/ε2_at_633_nm": 0.46, "colour_CIELAB": {"L*": 87, "a*": -1, "b*": 3, "C*": 3}, "sunlight_absorbed_by_an_opaque_piece_percent": 28, "daylight_through_a_10_nm_film_percent": 12, "width_of_hyperbolic_range_eV": 0.0, "absorption_of_a_small_sphere_in_water_um2_per_um3": {"400 to 700 nm": 9.6, "700 to 1350 nm": 2.4}, "mean_interband_ε2_from_800_to_2500_nm": 82}, "ground_state": {"method": "r²SCAN", "program": "dft", "energy_above_hull_meV_per_atom": 37, "magnetic_order": "none"}, "notes_on_the_results": {"notes": ["The free electrons' plasma energy is 4.27 eV (4.6 across c and 3.6 along c). The plasmon is given for light polarised across c, where the crystal conducts best. That polarisation's ε₁ first rises through zero at 8.26 eV, but with an ε₂ of 4.2 that is too damped to count as a plasmon. With such a loss a zero counts only if its width is under a fifth of its energy, and this one's width is 5.35 eV. That polarisation has no plasmon up to 24 eV.", "For light polarised across c, the ε₂ of the transitions between bands is already over 1 at 0.3 eV, the lowest energy that is looked at, so no onset is given.", "The absorption of a small sphere of it in water has no strong, clear peak between 0.5 and 5 eV, but rises to 79 μm² per μm³ by 5 eV. The sphere's plasmon needs ε₁ near −3.5 and a small ε₂.", "From 0.46 eV to 0.69 eV, ε₁ is negative for one polarisation and positive for another. But to count as hyperbolic it has to be larger in size than ε₂ in both, and no such range is 0.05 eV wide. Within that stretch it comes nearest at 0.52 eV, where ε is −82 + 147i across c and 5.2 + 150i along c."]}, "run_times": {"this_property": ["r²SCAN single point with independent-particle optics (8 atoms, 512 k-points, 148 bands, k·p interpolation between the k-points): 1.9 min on 4 vCPUs (AMD EPYC)."]}}